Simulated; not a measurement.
{"formula": "Cd2SiO4", "space_group": "Fddd", "property": "the elastic constants, and the bulk, shear and Young's moduli", "method": {"name": "small strains, starting from the crystal as relaxed in rVV10", "program": "VASP 6.6.1", "run_in": "rVV10", "as_run": ["VASP strained the relaxed crystal, in rVV10."], "by_quantity": ["bulk modulus: rVV10, Hill's mean"], "in_general": "The cell is strained slightly along each independent direction, its atoms are relaxed, and the elastic constants are read from the stresses, in the ground state's own method and magnetic order. The moduli are Hill's means for a dense polycrystal at 0 K. They say how a perfect crystal gives at first, and nothing of when it yields or breaks. Our DFT code, VASP or ABINIT gives the forces and stresses, and our own scripts fit the constants to them. Outside our DFT code they also relax the atoms, and they correct VASP's stress for its cutoff."}, "notes": ["VASP strained the relaxed crystal, in rVV10."], "structure": {"origin_choice": 2, "cell": {"a": 6.088, "b": 9.95, "c": 12.019}, "sites": [["Cd", "16f", 0.125, 0.4421, 0.125], ["Si", "8a", 0.125, 0.125, 0.125], ["O", "32h", 0.0304, 0.2709, 0.4487]], "relaxed_in": "rVV10", "starting_structure": "a calculated one from the Materials Project"}, "values": {"bulk_modulus_in_GPa": 118, "shear_modulus_in_GPa": 40, "Young's_modulus_in_GPa": 108}, "notes_on_the_results": {"notes": ["Elastic constants in GPa (atoms relaxed under strains of about 1%, x along a and y in the plane of a and b): C₁₁ = 180, C₁₂ = 65.8, C₁₃ = 125, C₂₂ = 149, C₂₃ = 75.0, C₃₃ = 257, C₄₄ = 20.7, C₅₅ = 51.3, C₆₆ = 38.6.", "A polycrystal, by Hill's mean: bulk modulus 118 GPa, shear modulus 40.3 GPa, Young's modulus 108 GPa, Poisson's ratio 0.35."]}, "run_times": {"this_calculation": ["The learned potential PET-OMat, finite-difference Hessian to precondition DFT's relaxation, 7 runs (14 atoms): 11 to 13 s each on 4 vCPUs (AMD EPYC), summing to 82 s.", "VASP, rVV10 relaxation in a fixed cell for the elastic constants, 7 runs (14 atoms, 5×5×5 k-mesh): from 2.1 min (2 steps) to 4.4 min (3 steps) on 16 vCPUs (AMD EPYC), summing to 25 min.", "Together these used 6.7 vCPU-hours."]}}